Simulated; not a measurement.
{"material": "amorphous Ti₀.₈Ta₀.₂O₂.₁ on 4H-SiC", "family": "amorphous insulators on GaN and silicon carbide", "design": {"channel": "4H-SiC", "host": "Ti", "guest": "Ta", "share": 0.2, "nitrogen": 0}, "what": "one cell of amorphous Ti₀.₈Ta₀.₂O₂.₁", "formula": "Ta6Ti24O63", "method": "Quenched from the melt with the learned potential PET-MAD, which also gave the vibrations, and relaxed with its cell in r²SCAN (our DFT code). The gap with vibrations is from one snapshot, so its difference from the gap at rest is noisy. A gap is at Γ. It passes over one filled level for every 20 anions, and up to as many empty ones that are spread over fewer than ten atoms. The number of empty levels that are passed over is 0 in r²SCAN, 0 in HSE06, and in dielectric-dependent PBE0 0 at rest and 3 in the snapshot. So those four gaps may not all end on the same level. With no empty level passed over in each, and the same filled ones, the gaps would be 3.51, 4.72, 5.22 and 4.60 eV. Our DFT code is version 0.2.0, and VASP is version 6.6.1, in our patched build r10. PET-MAD gives forces in two ways, as the gradient of its energy and by a quicker direct prediction, which needn't agree with it. This cell was quenched with the gradient, and the glasses in the method's own check against measurements with the direct forces. The optical permittivity is from r²SCAN in VASP.", "check_against_measurements": {"summary": "Barriers for holes were compared with 18 photoemission values from three groups, mostly of simple oxides on GaN. A change of insulator within one group's values was 0.63 eV off, against 1.03 eV for predicting no change, but among the metal oxides alone it was hardly better than predicting no change. Barriers for electrons failed the same check (1.6 eV off, no better than no change), and oxynitrides, the interface's own dipole and the other properties are unchecked.", "properties": {"barrier for holes": {"bar": "missed, with an error in a change of 0.63 eV, where 0.5 was allowed and predicting no change gives 1.03", "least_change_taken_as_resolved": "0.65 eV"}}, "failed": {"barrier for electrons": "an error in a change of 1.63 eV, against a bar of 0.50 and 1.60 for predicting no change"}}, "known_limit": "Against 12 measured cases on GaN and SiC, ten of this method's conduction edges were within about 0.8 eV, as often high as low. MgO's was about 3 eV too low, and that of an oxide of Al and Ti 1.5 eV too high. So a change in the barrier for electrons between insulators was no better than predicting none.", "caveats": ["By our own rule, a cell is partly crystallised if its cations' strongest Bragg peak is over half a perfect crystal's. Glassy ones have 0.15 to 0.4 of it, and some lie between.", "The hybrid's gaps of these glasses can miss those of real films by about 2 eV either way. Silica's is 9.9 eV against a measured 8.9 (Afanas'ev and Stesmans, 2000), and MgO's barriers on GaN are 2.3 eV for holes and 0.1 for electrons, against a measured 1.2 and 2.8 (Supardan and colleagues, 2019)."], "quench_ps": 14.1, "partly_crystallised": false, "density_g_cm3": 4.251, "optical_permittivity_zz": 4.487, "gap_ev": {"r2scan": 3.514, "hse06": 4.715, "dielectric_dependent_pbe0": 5.221, "dielectric_dependent_pbe0_with_vibrations": 4.944}, "cations": {"Ta": {"anions_around": 6.167, "median_bond_angstrom": 1.959}, "Ti": {"anions_around": 5.208, "median_bond_angstrom": 1.922}}, "largest_force_left_ev_angstrom": 0.057, "structure_from_learned_potential": {"lattice_angstrom": [[10.857, 0.0, 0.0], [0.0, 10.857, 0.0], [0.0, 0.0, 10.857]], "sites_fractional": [["Ti", 0.401, 0.8088, 0.5004], ["Ti", 0.5517, 0.1641, 0.7888], ["O", 0.45, 0.7563, 0.3511], ["Ta", 0.6141, 0.3403, 0.4879], ["O", 0.2357, 0.1953, 0.6127], ["O", 0.7752, 0.9459, 0.7068], ["O", 0.2881, 0.3585, 0.003], ["Ti", 0.4259, 0.8943, 0.8146], ["O", 0.5963, 0.539, 0.7732], ["O", 0.7325, 0.2056, 0.4728], ["O", 0.8314, 0.065, 0.272], ["O", 0.7137, 0.7316, 0.7009], ["Ti", 0.4377, 0.5844, 0.7791], ["O", 0.3448, 0.4716, 0.677], ["O", 0.9387, 0.126, 0.6245], ["O", 0.6059, 0.6366, 0.1767], ["O", 0.2758, 0.6873, 0.5323], ["O", 0.2139, 0.1281, 0.9888], ["O", 0.86, 0.9219, 0.4998], ["O", 0.7312, 0.1753, 0.0635], ["Ta", 0.9045, 0.9173, 0.3348], ["O", 0.8221, 0.7295, 0.9198], ["Ti", 0.3443, 0.4965, 0.0756], ["O", 0.73, 0.1748, 0.7969], ["Ti", 0.7521, 0.2953, 0.9557], ["O", 0.3423, 0.909, 0.9739], ["Ti", 0.1821, 0.9752, 0.9033], ["O", 0.0994, 0.3334, 0.1579], ["O", 0.213, 0.5937, 0.1159], ["O", 0.2039, 0.4139, 0.4841], ["Ta", 0.8913, 0.262, 0.5237], ["Ti", 0.4197, 0.3064, 0.2787], ["Ti", 0.0662, 0.5224, 0.1294], ["Ti", 0.6708, 0.4822, 0.1926], ["O", 0.792, 0.4095, 0.55], ["O", 0.0012, 0.2711, 0.3962], ["Ti", 0.7272, 0.8243, 0.5435], ["O", 0.4377, 0.2958, 0.4571], ["O", 0.5623, 0.8495, 0.5429], ["Ti", 0.4402, 0.2656, 0.9967], ["Ti", 0.3677, 0.3015, 0.6405], ["Ti", 0.0959, 0.1925, 0.7007], ["O", 0.9915, 0.1285, 0.0787], ["O", 0.417, 0.7444, 0.7264], ["O", 0.4899, 0.4024, 0.1156], ["Ti", 0.8596, 0.0645, 0.7851], ["O", 0.5087, 0.0165, 0.7288], ["O", 0.5947, 0.362, 0.3107], ["O", 0.067, 0.9809, 0.3485], ["O", 0.7884, 0.6577, 0.5105], ["O", 0.0472, 0.5016, 0.3026], ["Ti", 0.0072, 0.439, 0.8041], ["Ti", 0.228, 0.0315, 0.3472], ["O", 0.2958, 0.9797, 0.2091], ["O", 0.1368, 0.2991, 0.8234], ["O", 0.0042, 0.3401, 0.6475], ["O", 0.794, 0.5134, 0.298], ["O", 0.0228, 0.5879, 0.5233], ["O", 0.9197, 0.2721, 0.9026], ["Ta", 0.09, 0.2545, 0.9996], ["O", 0.8294, 0.9737, 0.9308], ["Ti", 0.5843, 0.7844, 0.2554], ["Ti", 0.9404, 0.7881, 0.0198], ["O", 0.0467, 0.0672, 0.8147], ["O", 0.0453, 0.4481, 0.9708], ["O", 0.5911, 0.5037, 0.5424], ["O", 0.9542, 0.744, 0.3316], ["O", 0.1182, 0.5516, 0.7472], ["O", 0.488, 0.102, 0.9539], ["O", 0.9646, 0.6477, 0.1024], ["O", 0.8807, 0.885, 0.1467], ["O", 0.0802, 0.8522, 0.954], ["Ti", 0.4201, 0.006, 0.0948], ["Ta", 0.1787, 0.5556, 0.5813], ["Ta", 0.7276, 0.5585, 0.6555], ["O", 0.5495, 0.2678, 0.6425], ["O", 0.2489, 0.2039, 0.3324], ["O", 0.3068, 0.4233, 0.2586], ["O", 0.2658, 0.9495, 0.765], ["O", 0.3182, 0.9484, 0.4646], ["O", 0.7532, 0.4291, 0.0574], ["O", 0.5816, 0.3117, 0.9108], ["Ti", 0.7259, 0.8399, 0.843], ["Ti", 0.917, 0.5985, 0.386], ["O", 0.3908, 0.2483, 0.7978], ["Ti", 0.1482, 0.3491, 0.3327], ["O", 0.8519, 0.5012, 0.7659], ["Ti", 0.8466, 0.0585, 0.1044], ["O", 0.5434, 0.9172, 0.1572], ["O", 0.4289, 0.1821, 0.1575], ["O", 0.3989, 0.579, 0.938], ["O", 0.715, 0.8286, 0.3495], ["O", 0.5743, 0.8453, 0.8979]]}, "structure_after_r2scan": {"lattice_angstrom": [[10.417, -0.379, -0.053], [-0.379, 10.795, -0.201], [-0.053, -0.201, 11.282]], "sites_fractional": [["Ti", 0.4017, 0.8196, 0.4796], ["Ti", 0.5361, 0.1635, 0.7842], ["O", 0.4387, 0.7578, 0.3374], ["Ta", 0.6198, 0.3317, 0.4857], ["O", 0.2215, 0.1968, 0.5924], ["O", 0.7817, 0.9468, 0.718], ["O", 0.2904, 0.3579, 0.019], ["Ti", 0.4187, 0.8922, 0.8219], ["O", 0.5991, 0.5291, 0.7671], ["O", 0.7383, 0.2011, 0.4778], ["O", 0.8209, 0.066, 0.2646], ["O", 0.7247, 0.7286, 0.7208], ["Ti", 0.4379, 0.5734, 0.7883], ["O", 0.3439, 0.4647, 0.6724], ["O", 0.9333, 0.1435, 0.6386], ["O", 0.5514, 0.6014, 0.1649], ["O", 0.2876, 0.6955, 0.5375], ["O", 0.2274, 0.138, 0.979], ["O", 0.8331, 0.9317, 0.4874], ["O", 0.7304, 0.1755, 0.0646], ["Ta", 0.8815, 0.919, 0.3278], ["O", 0.7956, 0.7317, 0.9532], ["Ti", 0.3843, 0.507, 0.0912], ["O", 0.7225, 0.1821, 0.8032], ["Ti", 0.7463, 0.2914, 0.9607], ["O", 0.3165, 0.8936, 0.9693], ["Ti", 0.1738, 0.9764, 0.8941], ["O", 0.0943, 0.3472, 0.1567], ["O", 0.2462, 0.5953, 0.1288], ["O", 0.2104, 0.4273, 0.4734], ["Ta", 0.9032, 0.2711, 0.528], ["Ti", 0.4176, 0.2929, 0.2775], ["Ti", 0.0839, 0.5301, 0.1339], ["Ti", 0.6632, 0.469, 0.1921], ["O", 0.8082, 0.4181, 0.5417], ["O", 0.0053, 0.2723, 0.3976], ["Ti", 0.7334, 0.8307, 0.58], ["O", 0.4364, 0.2842, 0.453], ["O", 0.567, 0.8363, 0.542], ["Ti", 0.421, 0.2425, 0.0053], ["Ti", 0.3706, 0.298, 0.626], ["Ti", 0.1022, 0.2032, 0.7045], ["O", 0.0052, 0.1348, 0.079], ["O", 0.4119, 0.7311, 0.7547], ["O", 0.4986, 0.374, 0.1245], ["Ti", 0.8598, 0.0821, 0.7981], ["O", 0.5078, 0.0059, 0.7275], ["O", 0.6045, 0.3477, 0.3138], ["O", 0.0555, 0.9916, 0.3543], ["O", 0.7946, 0.6726, 0.5252], ["O", 0.0509, 0.5113, 0.3026], ["Ti", 0.0256, 0.4528, 0.808], ["Ti", 0.223, 0.0325, 0.3373], ["O", 0.2718, 0.965, 0.1996], ["O", 0.1448, 0.3155, 0.8277], ["O", 0.0278, 0.3579, 0.6484], ["O", 0.7809, 0.5369, 0.2982], ["O", 0.0288, 0.5923, 0.5257], ["O", 0.9215, 0.2657, 0.9079], ["Ta", 0.1022, 0.2687, 0.9989], ["O", 0.8246, 0.9881, 0.9353], ["Ti", 0.565, 0.768, 0.2289], ["Ti", 0.942, 0.782, 0.0299], ["O", 0.0485, 0.0771, 0.8136], ["O", 0.0573, 0.4606, 0.9733], ["O", 0.5979, 0.4947, 0.5443], ["O", 0.9572, 0.7543, 0.34], ["O", 0.1362, 0.5705, 0.7513], ["O", 0.4669, 0.0837, 0.9423], ["O", 0.981, 0.6522, 0.112], ["O", 0.9032, 0.8968, 0.1437], ["O", 0.0585, 0.8491, 0.9292], ["Ti", 0.4019, 0.9897, 0.0906], ["Ta", 0.186, 0.5583, 0.5848], ["Ta", 0.7374, 0.5593, 0.6572], ["O", 0.5531, 0.2607, 0.6366], ["O", 0.2456, 0.2054, 0.3163], ["O", 0.323, 0.4225, 0.2653], ["O", 0.2581, 0.9444, 0.7638], ["O", 0.3246, 0.9599, 0.4477], ["O", 0.7559, 0.4294, 0.0648], ["O", 0.566, 0.299, 0.9171], ["Ti", 0.728, 0.8429, 0.8586], ["Ti", 0.9192, 0.608, 0.3903], ["O", 0.3752, 0.2336, 0.773], ["Ti", 0.1493, 0.362, 0.3278], ["O", 0.8634, 0.503, 0.7632], ["Ti", 0.8515, 0.0634, 0.1041], ["O", 0.5275, 0.9007, 0.1425], ["O", 0.4261, 0.1611, 0.1547], ["O", 0.4156, 0.5621, 0.9448], ["O", 0.7131, 0.8144, 0.2953], ["O", 0.5719, 0.8533, 0.9048]]}, "run_times": ["r²SCAN and HSE06 on the channel's crystal in our DFT code (8 atoms): 8 s on 16 vCPUs (Intel Xeon).", "melt and quench of the insulator on the channel with PET-MAD, 10 runs (273 atoms): 1,350 to 2,821 s each on 16 vCPUs (AMD EPYC).", "r²SCAN relaxation of the stack in our DFT code, 10 runs (369 atoms): 240 to 764 s each on 16 vCPUs (Intel Xeon).", "melt, quench and vibrations of the glass with PET-MAD, on its energy's gradient, 6 runs (93 atoms): 1,934 to 2,154 s each on 4 vCPUs (Intel Xeon).", "r²SCAN relaxation of the glass in our DFT code, 6 runs (93 atoms): 143 to 444 s each on 16 vCPUs (AMD EPYC, Intel Xeon).", "levels of the glass in our DFT code, once with HSE06 and twice with dielectric-dependent PBE0, 6 runs (93 atoms): 207 to 388 s each on 16 vCPUs (AMD EPYC, Intel Xeon)."]}